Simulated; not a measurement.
{"formula": "Sc2RuSn", "space_group": "P4/mmm", "property": "plasma frequency and Fermi velocity", "method": {"name": "r²SCAN", "program": "The DFT code and BoltzTraP2 26.3.1", "known_error": "In our tests on 28 metals, its plasma frequencies missed the measured ones by 13% in the median and were mostly too high, most of all in the magnets Fe and FeSn, at 1.7 and 2.6 times the measured."}, "notes": ["BoltzTraP2 interpolated the bands from 234 irreducible k-points. The sums over the Fermi surface are at 300 K, without spin–orbit coupling. The plasma frequency is Drude's, unscreened. All electrons are taken to have one mean free path λ, which isn't calculated. Correlations that make electrons heavier are left out."], "values": {"plasma_frequency_eV": 3.9, "rms_fermi_velocity_1e5_m_per_s": 6.36, "resistivity_times_mean_free_path_1e-16_ohm_m2": 22.3, "lowest_plasma_frequency_eV": 3.76, "highest_plasma_frequency_eV": 4.15, "resistivity_times_mean_free_path_along_best_axis_1e-16_ohm_m2": 18.2, "resistivity_times_mean_free_path_along_worst_axis_1e-16_ohm_m2": 25.2}, "structure": {"cell": {"a": 3.227, "c": 7.58}, "sites": [["Sc", "2g", 0, 0, 0.2034], ["Ru", "1c", 0.5, 0.5, 0], ["Sn", "1d", 0.5, 0.5, 0.5]], "relaxed_in": "r²SCAN", "starting_structure": "a calculated one from the Alexandria database"}, "ground_state": {"method": "r²SCAN", "program": "dft", "energy_above_hull_meV_per_atom": 34, "magnetic_order": "none"}, "notes_on_the_results": {"notes": ["The plasma frequency is 3.76 eV in the ab plane and 4.15 along c, with a root mean square of 3.90. On their own k-mesh, these sums have 0.28 states per eV and atom at the Fermi level.", "The resistivity times λ is 25.2 × 10⁻¹⁶ Ω m² in the ab plane and 18.2 along c, with a harmonic mean of 22.3."]}, "run_times": {"this_property": ["r²SCAN single point with band energies, 3 runs (4 atoms, 576 k-points): from 9 s (bands at 105 k-points) to 19 s (bands at 320 k-points) on 4 vCPUs (AMD EPYC), summing to 40 s.", "BoltzTraP2, band interpolation and Boltzmann transport, 2 runs (4 atoms, 3 bands): 8 s (105 irreducible k-points) and 9 s (234 irreducible k-points) on 4 vCPUs (AMD EPYC).", "Together these used 3.8 vCPU-minutes."]}}